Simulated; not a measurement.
{"formula": "Ba2YCu2CoO7", "space_group": "Pmmm", "property": "refractive index and optical absorption", "method": {"name": "r²SCAN+U by independent particles, moved to HSE06's gap, without excitons, local fields, phonons or spin–orbit coupling", "program": "dft", "known_error": "We have no test on magnets, and in our tests on 54 other crystals with direct gaps over 1.2 eV, it missed the refractive index measured below the gap by 3% on average."}, "notes": ["HSE06 can hold up moments and open a false gap in a compound that is really a metal, as many with one d electron or a mixed valence are.", "The onsets share the error of HSE06's gap. In our tests on 44 magnetic insulators of 3d metals, HSE06 missed the measured gap, mostly an edge of absorption, by 0.7 eV on average, and was usually too wide.", "The remaining notes are on the crystal's structure and ground state.", "r²SCAN binds monovalent Cu in oxides too weakly against divalent Cu and the metal, by about 0.1 eV for each Cu atom in our test against measurement. So it makes Cu₂O unstable against CuO and Cu, though the real one is stable.", "r²SCAN+U can choose the wrong magnetic order, or give one to a crystal that really has none."], "caution": "Some of these results are doubtful; see the notes after them.", "structure": {"cell": {"a": 3.841, "b": 3.864, "c": 11.704}, "sites": [["Ba", "2q", 0, 0, 0.3123], ["Y", "1a", 0, 0, 0], ["Cu", "2t", 0.5, 0.5, 0.1377], ["Co", "1h", 0.5, 0.5, 0.5], ["O", "1d", 0.5, 0, 0.5], ["O", "2r", 0, 0.5, 0.1225], ["O", "2s", 0.5, 0, 0.1219], ["O", "2t", 0.5, 0.5, 0.3461]], "relaxed_in": "r²SCAN+U (U = 2.3 eV on Co)", "starting_structure": "a calculated one from the Materials Project"}, "values": {"refractive_index_at_long_wavelengths": 2.51, "electronic_permittivity": 6.3, "refractive_index_at_589_nm": 3.16, "refractive_index_at_589_nm_by_polarisation": {"along a": 3.11, "along b": 3.46, "along c": 2.92}, "birefringence_at_long_wavelengths": 0.276, "birefringence_at_589_nm": 0.544, "abbe_number": null, "onset_of_direct_absorption_at_1_per_μm_eV": 1.96, "onset_above_band_gap_eV": 0.54, "onset_of_direct_absorption_at_10_per_μm_eV": 2.38, "direct_absorption_at_589_nm_per_μm": 2.4, "efficiency_of_an_ideal_solar_cell_0.5_μm_thick_by_direct_absorption_percent": 15.5}, "ground_state": {"method": "r²SCAN+U", "program": "dft", "energy_above_hull_meV_per_atom": 25, "magnetic_order": "antiferromagnetic"}, "notes_on_the_results": {"notes": ["Every transition is moved up by 1.21 eV, which makes the least direct gap 1.80 eV, as in HSE06. The band gap in HSE06 is 1.43 eV, and without phonons nothing is absorbed between the two.", "The transition across r²SCAN+U's least direct gap is forbidden or nearly so: its Kane energy 2|p|²/m is under 0.01 eV. No transition at that point up to 3.0 eV higher has a mean Kane energy of 1 eV.", "Some polarisation reaches 1 per μm at 1.93 eV, and at 2.24 eV all of them do, a spread of 0.30 eV. By axis, it is first reached at 2.21 eV along a, 2.24 eV along b and 1.93 eV along c.", "Up to 9 eV, the mean ε₂, smoothed by 0.1 eV, has peaks of 13 at 2.6 eV and 3.7 at 5.6 eV.", "Light of 589 nm lies above the direct gap, so the index there is the real part of a complex one, which we haven't tested and which can change fast with the wavelength. The mean index rises by 1.0219 from 656 to 486 nm, for an Abbe number of 2.1, which doesn't count, since the crystal absorbs at or near those wavelengths.", "Sunlight (AM1.5G) offers 31.7 mA/cm² above the band gap of 1.43 eV, of which a film 500 nm thick on a mirror, with no reflection at its front, absorbs 15.2 by direct transitions. With only the radiative loss of a perfect absorber with that gap, a film's efficiency would be 15.5%. With so indirect a gap a real film also absorbs with a phonon's help, as silicon does, and could be far more efficient. That is as uncertain as the absorption near the edge.", "The shift exceeds the gap that it corrects, so the strength of the absorption near the edge is uncertain. Where that absorption is strong, the index is uncertain too, even at long wavelengths. In a magnet one shift for all transitions is crude, and those within an ion's own shell, which colour many such crystals, are missing.", "The remaining notes are on the crystal's structure and ground state.", "The crystal has moments on Cu, which has no U, and in our tests on such compounds so narrow a gap in r²SCAN+U was typically a seventh of HSE06's."]}, "run_times": {"this_property": ["HSE06 single point with band energies (26 atoms, 30 k-points, bands at 6 k-points, spin-polarised): 4.2 min on 16 vCPUs (AMD EPYC).", "r²SCAN+U single point with independent-particle optics (26 atoms, 324 k-points, 244 bands, k·p interpolation between the k-points, spin-polarised): 5.7 min on 16 vCPUs (AMD EPYC).", "r²SCAN+U single point with independent-particle optics (26 atoms, 324 k-points, 1 k-point for the optics, 74 empty bands, spin-polarised): 2.5 min on 16 vCPUs (AMD EPYC).", "Together these used 3.3 vCPU-hours."]}}